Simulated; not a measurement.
{"formula": "Sr2MgP2", "space_group": "Cmc2_1", "property": "refractive index and optical absorption", "method": {"name": "r²SCAN+rVV10 by independent particles, moved to HSE06's gap, without excitons, local fields, phonons or spin–orbit coupling", "program": "dft", "known_error": "In our tests on 54 crystals with direct gaps over 1.2 eV, it missed the refractive index measured below the gap by 3% on average, while Abbe numbers were about a quarter too high, and absorption near the edge was often only half the measured."}, "notes": ["The onsets share the error of HSE06's gap. In our tests on 150 semiconductors to which it gave 1 to 4 eV, HSE06 missed the measured gap by 0.3 eV on average, and was up to about 1 eV too narrow in ionic ones.", "Coordinates of k are in the reciprocal axes of the conventional cell.", "The remaining notes are on the crystal's structure and ground state.", "The gap in r²SCAN+rVV10 is typically 20 to 30% too narrow, by our tests."], "structure": {"cell": {"a": 4.321, "b": 16.373, "c": 7.532}, "sites": [["Sr", "4a", 0, 0.0386, 0], ["Sr", "4a", 0, 0.2038, 0.3342], ["Mg", "4a", 0, 0.4052, 0.1474], ["P", "4a", 0, 0.1706, 0.7289], ["P", "4a", 0, 0.4415, 0.7992]], "relaxed_in": "r²SCAN+rVV10", "starting_structure": "a calculated one, made by putting other elements into a structure from the Materials Project or the Crystallography Open Database and relaxing it with the learned potential PET-OMat"}, "values": {"refractive_index_at_long_wavelengths": 2.63, "electronic_permittivity": 6.89, "refractive_index_at_589_nm": 2.98, "refractive_index_at_589_nm_by_polarisation": {"along a": 3.0, "along b": 2.93, "along c": 3.01}, "birefringence_at_long_wavelengths": 0.036, "birefringence_at_589_nm": 0.079, "abbe_number": null, "onset_of_direct_absorption_at_1_per_μm_eV": 2.26, "onset_above_band_gap_eV": 0.29, "onset_of_direct_absorption_at_10_per_μm_eV": 2.91, "direct_absorption_at_589_nm_per_μm": 0, "efficiency_of_an_ideal_solar_cell_0.5_μm_thick_by_direct_absorption_percent": 14.0}, "ground_state": {"method": "r²SCAN+rVV10", "program": "dft", "energy_above_hull_meV_per_atom": 0, "magnetic_order": "none"}, "notes_on_the_results": {"notes": ["Every transition is moved up by 0.38 eV, which makes the least direct gap 2.22 eV, as in HSE06. The band gap in HSE06 is 1.97 eV, and without phonons nothing is absorbed between the two.", "The transition across r²SCAN+rVV10's least direct gap, at the zone-boundary point k = (0, 1, 0), is weak: its Kane energy 2|p|²/m is 0.63 eV, as a mean over polarisations (1.9 along a, 0.00 along b and 0.00 along c). The first transition at that point whose mean Kane energy is 1 eV or more lies 0.68 eV higher.", "Some polarisation reaches 1 per μm at 2.22 eV, and at 2.48 eV all of them do, a spread of 0.27 eV. By axis, it is first reached at 2.22 eV along a, 2.48 eV along b and 2.37 eV along c.", "Up to 9 eV, the mean ε₂, smoothed, has a peak of 11 at 4.7 eV.", "The mean index rises by 0.3707 from 656 to 486 nm, for an Abbe number of 5.3, which doesn't count, since the crystal absorbs at or near those wavelengths.", "Sunlight (AM1.5G) offers 15.2 mA/cm² above the band gap of 1.97 eV, of which a film 500 nm thick on a mirror, with no reflection at its front, absorbs 9.2 by direct transitions. With only the radiative loss of a perfect absorber with that gap, a film's efficiency would be 14.0%."]}, "run_times": {"this_property": ["HSE06 single point (10 atoms, 48 k-points): 16 s on 16 vCPUs (AMD EPYC).", "r²SCAN+rVV10 single point with independent-particle optics, 2 runs (10 atoms, 60 k-points): 38 s (1 k-point for the optics, 39 empty bands) and 3.8 min (69 empty bands) on 4 vCPUs (AMD EPYC).", "Together these used 22 vCPU-minutes."]}}